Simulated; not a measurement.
{"property": "binding energies and charge levels of a defect pair", "host": "wurtzite GaN", "formula": "GaN", "space_group": "P6_3mc", "defect": "Fe on a site of Ga next to an interstitial F", "symbol": "Fe_Ga–F_i", "method": "The defects' values and the gaps are calculated by DFT, and not measured. The main ones are the hybrid HSE06's, with r²SCAN's beside them where those were obtained. The program is the DFT code, a plane-wave PAW code, at 420 eV, with one mean-value k-point in each supercell. In every functional the cell is held at r²SCAN's lattice, and the host's sites and the distances between them are r²SCAN's. At each charge r²SCAN relaxed many starts in the small cell (sites, bonds made or broken, spins and random moves), and the best of those in the main cell. HSE06 then relaxed the best few at the charges that might be stable, with further starts where a carrier might settle on one atom. Charged cells have Kumagai and Oba's correction (Phys. Rev. B 89, 195205), by our own code, with the static permittivity. Band edges are the perfect crystal's in the same functional, a hybrid's from a coarse mesh plus r²SCAN's change to a fine one, and they aren't shifted to the measured gap. As a check of the size, r²SCAN's lowest structures were relaxed again in the large cell. There is no spin–orbit coupling, dispersion term or vibrational energy. Each run's spin is collinear and fixed. Open shells with no net spin were tried only on dangling bonds in a covalent crystal, or where some moments had turned over by themselves. Holes on separate anions were mostly tried only with parallel spins, so their net spin is undecided.", "known_error": "Against 60 measured levels of pairs, most of them in Si and none a deep one in an oxide, this method's HSE06 missed by 0.09 eV on average and by at most 0.42, so close levels or spins may be in the wrong order, and 14 of the 60 came out metastable or at or beyond a band's edge. Against 18 measured binding energies HSE06 missed by 0.21 eV on average and by at most 0.74, nearly always binding too strongly. Other functionals' values weren't checked against measurements. Levels in wide-gap oxides and nitrides are probably less sure, since they move with the share of exact exchange. The large cell moved about 95% of r²SCAN's levels and bindings by 0.09 eV or less, though it tends to move a layered host's further. Searching 61 defects again, with three times the random moves, found a lower state in HSE06 for 5 of them, by 0.2 to 0.5 eV, and at 7 of 183 stable charges.", "definitions": "The two parts are nearest neighbours of their kinds of site, and an interstitial lies beside its partner or on an atom beside it. A binding energy is the separate parts' energy less the pair's, so it's positive where they attract. At a fixed charge the parts share it in the cheapest way that their counted states allow, which may leave a hole (h⁺) or an electron (e⁻) to the crystal. At a given Fermi level each has its own stable charge, and electrons come and go at that level. A neutral defect is the lowest of its neutral state and its charged ones with their carriers given to the crystal, at the band's edge or self-trapped. Each charge has the lowest sites, shape and spin that were found for it, so a level may join states on unlike sites. Levels are thermodynamic. Stable charges, structures and unlabelled values are HSE06's. A level at or just beyond an edge is of a localised state, and may lie inside the real gap, above all where HSE06's is too narrow. Another functional's values are for the same charges, from its own valence band, and may lie outside its own gap. They're left out where no such state was obtained in it, or its lowest isn't counted. A state isn't counted if a carrier has over 30% of its weight spread on the far half of the atoms, so shallow, hydrogen-like levels are missing, and such a donor or acceptor shows as charged across the gap. Nor is one in which the host breaks down at an extreme charge, by joining its anions with more holes than the parts bring or by further atoms leaving their sites, though most that have a milder charge's shape do count, as do most pairs with v_O at +2. Such states weren't searched in full. A state's energy is its cell's less the perfect cell's, with its electrons exchanged at the valence band's top and no reservoir for its atoms. Its nearest atoms are in Å from its middle. An atom's moment is the spin in its share of the cell, which can be a neighbour's dangling bond's. A small v is a vacancy.", "notes_with_values_in_HSE06_unless_they_name_another_method": ["Some of these results are doubtful; see the notes after them."], "band_gap_eV": {"HSE06": 3.2, "r2SCAN": 2.35}, "binding_energies": {"at_fixed_charge": [{"reaction": "Fe_Ga(0) + F_i(+1) → Fe_Ga–F_i(+1)", "binding_eV": {"HSE06": -0.14, "r2SCAN": 0.89, "r2SCAN_in_the_large_cell": 0.91}}, {"reaction": "Fe_Ga(0) + F_i(0) → Fe_Ga–F_i(0)", "binding_eV": {"HSE06": 0.47, "r2SCAN": 1.01, "r2SCAN_in_the_large_cell": 1.01}}, {"reaction": "Fe_Ga(0) + F_i(-1) → Fe_Ga–F_i(-1)", "binding_eV": {"HSE06": 0.21, "r2SCAN": 0.18, "r2SCAN_in_the_large_cell": 0.18}}], "by_fermi_level_in_HSE06": [{"fermi_level": "the valence band's top", "reaction": "Fe_Ga(0) + F_i(+1) → Fe_Ga–F_i(+1)", "doubt": "Undecided, since in HSE06 it would move by +2.4 eV with the rearranged states that aren't counted.", "binding_eV": {"HSE06": -0.14}}, {"fermi_level": "mid-gap", "reaction": "Fe_Ga(0) + F_i(-1) → Fe_Ga–F_i(-1)", "binding_eV": {"HSE06": 0.21}}, {"fermi_level": "the conduction band's bottom", "reaction": "Fe_Ga(-1) + F_i(-1) → Fe_Ga–F_i(-1) + e⁻", "binding_eV": {"HSE06": -0.24}}], "between_neutral_defects_in_HSE06": {"binding_eV": {"HSE06": 0.47}, "with_their_carriers_in_the_crystal": []}}, "stable_charges_in_HSE06": [1, 0, -1], "charge_transition_levels": [{"transition": "(+1/0)", "above_valence_band_eV": {"HSE06": 0.17, "r2SCAN": -0.06, "r2SCAN_in_the_large_cell": -0.05}, "below_conduction_band_in_HSE06_eV": 3.02}, {"transition": "(0/-1)", "above_valence_band_eV": {"HSE06": 0.93, "r2SCAN": 0.98, "r2SCAN_in_the_large_cell": 0.97}, "below_conduction_band_in_HSE06_eV": 2.27}], "parts_alone": {"Fe_Ga": {"stable_charges_in_HSE06": [0, -1], "charge_transition_levels": [{"transition": "(0/-1)", "above_valence_band_eV": {"HSE06": 2.75, "r2SCAN": 2.51, "r2SCAN_in_the_large_cell": 2.51}, "below_conduction_band_in_HSE06_eV": 0.45}]}, "F_i": {"stable_charges_in_HSE06": [1, -1], "charge_transition_levels": [{"transition": "(+1/-1)", "above_valence_band_eV": {"HSE06": 0.73, "r2SCAN": 0.1, "r2SCAN_in_the_large_cell": 0.1}, "below_conduction_band_in_HSE06_eV": 2.47}], "levels_of_metastable_charges_between": [{"transition": "(+1/0)", "above_valence_band_eV": {"HSE06": 0.78, "r2SCAN": 0.05, "r2SCAN_in_the_large_cell": 0.05}, "below_conduction_band_in_HSE06_eV": 2.42}, {"transition": "(0/-1)", "above_valence_band_eV": {"HSE06": 0.67, "r2SCAN": 0.16, "r2SCAN_in_the_large_cell": 0.14}, "below_conduction_band_in_HSE06_eV": 2.52}]}}, "states": [{"method": "HSE06", "charge": 2, "stable_for_fermi_levels_eV": null, "net_spin_μB": 2, "structure": "One F lies between the sites, with 1 Fe at 1.81 Å, 4 Ga at 2.05 to 2.62 Å and 6 N at 2.24 to 2.46 Å. One Fe lies on a 4-fold site of Ga, with 1 F at 1.81 Å and 4 N at 1.82 to 1.97 Å. Those two atoms are 1.81 Å apart. Its largest moments, in μB, are 3.23 on Fe, -0.25 on N, -0.18 on N and -0.15 on N.", "energy_eV": {"HSE06": -1498.278}, "of_which_Kumagai_Oba_correction_eV": 0.7}, {"method": "HSE06", "charge": 1, "stable_for_fermi_levels_eV": [0.0, 0.17], "net_spin_μB": 3, "structure": "One F lies between the sites, with 3 Ga at 1.88 to 2.31 Å and 1 N at 2.10 Å. One Fe lies on a 4-fold site of Ga, with 4 N at 1.68 to 1.93 Å. Those two atoms are 3.49 Å apart. Of the host's other atoms, these have drawn apart: Ga–N from 1.95 to 3.17 Å. Its largest moments, in μB, are 3.34 on Fe, -0.68 on N, 0.15 on N and 0.11 on N. With opposed moments it may be a broken-symmetry stand-in, in which case the true spin state and the gaps to other spins may differ.", "energy_eV": {"HSE06": -1498.902}, "of_which_Kumagai_Oba_correction_eV": 0.23, "nearest_atoms": ["F -0.02 -1.54 -0.82", "Fe 0.02 1.54 0.82", "N 0.06 -0.14 0.74", "Ga 0.01 -0.54 -2.41", "N 0.01 1.41 2.72", "N 1.60 2.26 0.02", "N -1.57 2.29 0.02", "Ga -1.65 -1.43 0.71", "Ga 1.69 -1.43 0.73", "N -1.62 -3.25 0.04", "N -1.66 -1.42 -2.72", "N 1.64 -3.24 0.04", "N 1.68 -1.41 -2.71", "Ga -1.58 -3.21 -1.94", "Ga 1.60 -3.21 -1.93"], "next_state_found": {"method": "HSE06", "higher_by_eV": {"HSE06": 0.2}, "net_spin_μB": 3, "structure": "One F lies between the sites, with 1 Fe at 1.80 Å, 4 Ga at 2.04 to 2.61 Å and 6 N at 2.26 to 2.45 Å. One Fe lies on a 4-fold site of Ga, with 1 F at 1.80 Å and 4 N at 1.85 to 2.03 Å. Those two atoms are 1.80 Å apart. Its largest moments, in μB, are 3.34 on Fe and -0.28 on N."}}, {"method": "HSE06", "charge": 0, "stable_for_fermi_levels_eV": [0.17, 0.93], "net_spin_μB": 4, "structure": "One F lies between the sites, with 1 Fe at 1.80 Å, 4 Ga at 2.04 to 2.58 Å and 6 N at 2.26 to 2.46 Å. One Fe lies on a 4-fold site of Ga, with 1 F at 1.80 Å and 4 N at 1.88 to 2.00 Å. Those two atoms are 1.80 Å apart. Its largest moments, in μB, are 3.51 on Fe, 0.13 on N, 0.12 on N and 0.11 on N.", "energy_eV": {"HSE06": -1498.729}, "of_which_Kumagai_Oba_correction_eV": 0, "nearest_atoms": ["F 0.00 0.83 0.35", "Fe 0.00 -0.83 -0.35", "N 0.00 -2.60 -0.97", "N 1.67 -0.01 -1.09", "N -1.67 -0.01 -1.09", "N 0.00 -1.01 1.65", "Ga 1.59 1.89 -0.38", "Ga -1.60 1.88 -0.38", "N -1.66 1.91 1.62", "N 1.66 1.92 1.62", "N 0.00 2.85 -1.05", "Ga 1.60 0.04 2.22", "Ga -1.60 0.04 2.22", "Ga 0.00 2.79 2.21"], "next_state_found": {"method": "HSE06", "higher_by_eV": {"HSE06": 0.15}, "net_spin_μB": 4, "structure": "One F lies between the sites, with 5 Ga at 1.87 to 2.40 Å and 3 N at 2.11 to 2.43 Å. One Fe lies on a 4-fold site of Ga, with 4 N at 1.79 to 1.96 Å. Those two atoms are 3.69 Å apart. Of the host's other atoms, these have drawn apart: Ga–N from 1.95 to 2.87 Å. Its largest moments, in μB, are 3.89 on Fe, -0.41 on N, 0.16 on N and 0.16 on N. With opposed moments it may be a broken-symmetry stand-in, in which case the true spin state and the gaps to other spins may differ."}}, {"method": "HSE06", "charge": -1, "stable_for_fermi_levels_eV": [0.93, 3.2], "net_spin_μB": 5, "structure": "One Fe lies on a 4-fold site of Ga, with 1 F at 1.95 Å and 4 N at 1.98 to 2.06 Å. One F lies between the sites, with 1 Fe at 1.95 Å, 4 Ga at 1.99 to 2.57 Å and 6 N at 2.31 to 2.43 Å. Those two atoms are 1.95 Å apart. Its largest moments, in μB, are 4.16 on Fe, 0.15 on N, 0.15 on N, 0.15 on N and 0.13 on N.", "energy_eV": {"HSE06": -1497.797}, "of_which_Kumagai_Oba_correction_eV": 0.095, "nearest_atoms": ["Fe 0.00 0.90 -0.38", "F 0.00 -0.90 0.38", "N 0.00 2.77 -1.02", "Ga -1.58 -1.84 -0.38", "Ga 1.58 -1.84 -0.37", "N -1.69 0.01 -1.10", "N 1.69 0.01 -1.09", "N 0.00 1.02 1.67", "N 1.67 -1.90 1.64", "N -1.68 -1.90 1.64", "N 0.00 -2.84 -1.08", "Ga 1.58 -0.02 2.21", "Ga -1.58 -0.01 2.21", "Ga 0.00 -2.75 2.20"], "next_state_found": {"method": "HSE06", "higher_by_eV": {"HSE06": 0.15}, "net_spin_μB": 5, "structure": "One Fe lies on a 4-fold site of Ga, with 4 N at 1.98 to 1.99 Å and 1 F at 2.47 Å. One F lies between the sites, with 5 Ga at 1.98 to 2.56 Å, 6 N at 2.30 to 2.45 Å and 1 Fe at 2.47 Å. Those two atoms are 2.47 Å apart. Its largest moments, in μB, are 4.14 on Fe, 0.16 on N, 0.16 on N, 0.16 on N and 0.16 on N."}}, {"method": "HSE06", "charge": -2, "stable_for_fermi_levels_eV": null, "net_spin_μB": 4, "structure": "One Fe lies on a 4-fold site of Ga, with 1 F at 2.00 Å and 4 N at 2.01 to 2.20 Å. One F lies between the sites, with 4 Ga at 1.98 to 2.56 Å, 1 Fe at 2.00 Å and 6 N at 2.34 to 2.45 Å. Those two atoms are 2.00 Å apart. Its largest moments, in μB, are 3.63 on Fe.", "energy_eV": {"HSE06": -1494.577}, "of_which_Kumagai_Oba_correction_eV": 0.54}], "search": {"charges_tried": [-3, -2, -1, 0, 1, 2, 3], "r2SCAN_relaxations_in_the_small_cell": 495, "r2SCAN_relaxations_in_the_main_cell": 56, "HSE06_relaxations": 26}, "host_crystal": {"lattice": "relaxed in r²SCAN", "primitive_cell_Å": ["3.1830 0.0000 0.0000", "-1.5915 2.7566 0.0000", "0.0000 0.0000 5.1833"], "atoms_Å": ["Ga 0.0000 1.8377 0.0001", "Ga 1.5915 0.9189 2.5917", "N 0.0000 1.8377 1.9530", "N 1.5915 0.9189 4.5447"], "static_permittivity_in_r2SCAN_xx_yy_zz": [9.6, 9.6, 10.6], "supercells": {"small": {"atoms": 72, "nearest_image_Å": 9.9}, "main": {"atoms": 156, "nearest_image_Å": 12.6, "matrix": [[3, -1, 1], [-2, -3, 2], [1, -2, -2]], "k_point": [0.23, 0.27, 0.25]}, "large": {"atoms": 312, "nearest_image_Å": 16.4}}}, "notes_on_the_results": {"notes_with_values_in_HSE06_unless_they_name_another_method": ["Fe_Ga–F_i(+1) is metastable: in r²SCAN the same atoms are 0.13 eV lower as another defect, which isn't counted and wasn't itself searched. There: One Fe lies 0.38 Å from a 4-fold site of Ga, with 4 N at 1.77 to 1.97 Å. One F lies 0.41 Å from a 4-fold site of N, with 3 Ga at 2.04 to 2.11 Å. One N lies 0.89 Å from a 4-fold site of N, with 1 N at 1.39 Å, 1 Fe at 1.77 Å and 1 Ga at 1.86 Å. Of the host's other atoms, these have drawn apart: N–Ga from 1.95 to 2.79 Å. Its largest moments, in μB, are 2.75 on Fe.", "In HSE06, for Fermi levels from 0.00 to 1.18 eV, the atoms of Fe_Ga–F_i are lowest at the charge +2, by up to 2.42 eV, with an atom on or near another's site. That is taken as another defect and isn't counted, so the charges that are given as stable there are only metastable. There: One N lies between the sites, with 1 N at 1.29 Å, 1 Fe at 1.70 Å and 1 Ga at 2.31 Å. One Fe lies 0.58 Å from a 4-fold site of Ga, with 3 N at 1.70 to 1.88 Å. One F lies 0.43 Å from a 4-fold site of N, with 3 Ga at 2.09 Å, 1 Fe at 2.54 Å and 1 N at 2.56 Å. Its largest moments, in μB, are 2.96 on Fe, -0.73 on N and -0.29 on N. With opposed moments it may be a broken-symmetry stand-in, in which case the true spin state and the gaps to other spins may differ.", "In r²SCAN, at some Fermi levels, the atoms of F_i are lower as another defect of charge +2, which isn't counted. There: One N lies between the sites, with 1 N at 1.38 Å and 2 Ga at 1.82 to 2.11 Å. One F lies 0.53 Å from a 4-fold site of N, with 4 Ga at 2.00 to 2.55 Å and 1 N at 2.40 Å. Those two atoms are 2.40 Å apart. Of the host's other atoms, these have drawn apart: N–Ga from 1.95 to 2.65 Å. Its largest moments, in μB, are 0.63 on N and 0.22 on N."]}, "run_times": ["search of many r²SCAN relaxations, four at a time, in the small cell, 10 runs (72 to 73 atoms): 1,186 to 4,795 s each on 16 vCPUs (AMD EPYC, Intel Xeon).", "r²SCAN relaxation, in the main cell, 57 runs: 49 to 544 s each on 8 vCPUs (AMD EPYC, Intel Xeon).", "HSE06 band edges, in the primitive cell (4 atoms): 11 s on 32 vCPUs (AMD EPYC).", "r²SCAN band edges, in the primitive cell, 2 runs (4 atoms): 6 to 9 s each on 32 vCPUs (AMD EPYC).", "HSE06 relaxation, in the main cell, 27 runs: 6 to 37 s each on one H100.", "r²SCAN relaxation, in the large cell: 58 s on 32 vCPUs (AMD EPYC).", "r²SCAN relaxation, in the large cell, 4 runs: 9 to 11 s each on one H100."]}